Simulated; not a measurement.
{"formula": "AgPdRhO4", "space_group": "Imma", "property": "Seebeck coefficient against doping and temperature", "of": {"carriers": "electrons"}, "method": {"name": "Boltzmann equation at a constant relaxation time, on r²SCAN's bands with spin–orbit coupling", "program": "The DFT code and BoltzTraP2 26.3.1", "known_error": "In our tests on 18 doped crystals with gaps under 1 eV in r²SCAN, it missed 76 measured coefficients by 24 μV/K in the median, and nine in ten by under 100."}, "notes": ["BoltzTraP2 interpolated the bands from 163 k-points that symmetry leaves distinct, and misses further points near the edges by about 1 meV.", "The undoped values hang on the gap, and the coefficient above all on the assumption that electrons and holes have the same relaxation time.", "Each mass is that of one parabolic band with as many electrons and the same conductivity or Seebeck coefficient. Those are of the electrons alone, and count the undoped crystal's own among them.", "The values without an axis are for grains of all orientations side by side.", "While one sign of carrier conducts, the coefficient depends on how the relaxation time changes with energy, and not on its length. The second set of values has scattering in proportion to the density of states, which in doped crystals missed measurements by more, nearly always falling short, and sometimes had the wrong sign.", "Doping only moves the Fermi level in the static crystal's bands, which is crude at 10²¹ per cm³. Phonon drag and polarons are left out, and whether the crystal can be so doped or so heated isn't calculated.", "The remaining notes are on the crystal's structure and ground state.", "r²SCAN puts Cu's and Ag's filled d levels too high, so such a compound's gap is typically 0.8 to 1.5 eV too narrow, and can close."], "caution": "Some of these results are doubtful; see the notes after them.", "values": {"net_doping_per_cm3": [1e+18, 1e+19, 1e+20, 1e+21], "seebeck_coefficient_microvolt_per_K": {"300 K": [-406, -267, -141, -65], "600 K": [-182, -228, -246, -117], "900 K": [-138, -146, -198, -153]}, "seebeck_coefficient_with_scattering_by_density_of_states_microvolt_per_K": {"300 K": [-368, -189, -34, 3], "600 K": [-228, -215, -115, -10], "900 K": [-160, -159, -141, -42]}, "seebeck_coefficient_by_axis_microvolt_per_K": {"a": {"300 K": [-433, -266, -137, -72], "600 K": [-271, -291, -252, -126], "900 K": [-205, -210, -237, -162]}, "b": {"300 K": [-408, -281, -167, -65], "600 K": [-164, -222, -264, -117], "900 K": [-115, -124, -188, -153]}, "c": {"300 K": [-376, -258, -123, -53], "600 K": [-111, -167, -217, -101], "900 K": [-87, -96, -156, -138]}}, "conductivity_over_relaxation_time_1e18_per_ohm_m_s": {"300 K": [0.045, 0.39, 3.5, 26], "600 K": [0.71, 0.82, 2.9, 21], "900 K": [3.0, 3.0, 3.9, 17]}, "conductivity_over_relaxation_time_by_axis_1e18_per_ohm_m_s": {"a": {"300 K": [0.051, 0.45, 4.0, 29], "600 K": [0.72, 0.87, 3.3, 24], "900 K": [3.1, 3.2, 4.3, 20]}, "b": {"300 K": [0.036, 0.31, 3.1, 30], "600 K": [0.7, 0.81, 2.9, 23], "900 K": [3.2, 3.3, 4.1, 18]}, "c": {"300 K": [0.049, 0.41, 3.5, 19], "600 K": [0.71, 0.8, 2.6, 15], "900 K": [2.6, 2.6, 3.2, 12]}}, "undoped_seebeck_coefficient_microvolt_per_K": {"300 K": -220, "600 K": -175, "900 K": -138}, "undoped_seebeck_coefficient_with_scattering_by_density_of_states_microvolt_per_K": {"300 K": -444, "600 K": -229, "900 K": -160}, "undoped_seebeck_coefficient_by_axis_microvolt_per_K": {"a": {"300 K": -417, "600 K": -267, "900 K": -205}, "b": {"300 K": -170, "600 K": -156, "900 K": -114}, "c": {"300 K": -98, "600 K": -103, "900 K": -86}}, "undoped_conductivity_over_relaxation_time_1e18_per_ohm_m_s": {"300 K": 0.019, "600 K": 0.7, "900 K": 3.0}, "undoped_conductivity_over_relaxation_time_by_axis_1e18_per_ohm_m_s": {"a": {"300 K": 0.018, "600 K": 0.7, "900 K": 3.1}, "b": {"300 K": 0.015, "600 K": 0.7, "900 K": 3.2}, "c": {"300 K": 0.023, "600 K": 0.7, "900 K": 2.6}}, "undoped_carriers_of_each_sign_per_cm3": {"300 K": 3.5e+17, "600 K": 1.8e+19, "900 K": 1.1e+20}, "fermi_level_above_the_conduction_band_bottom_eV": {"300 K": [-0.07, 0.0, 0.09, 0.23], "600 K": [-0.07, -0.05, 0.03, 0.2], "900 K": [-0.05, -0.05, -0.01, 0.15]}, "conductivity_mass_in_electron_masses": {"300 K": [0.71, 0.72, 0.8, 1.1], "600 K": [0.94, 0.94, 0.99, 1.4], "900 K": [1.3, 1.3, 1.4, 1.7]}, "seebeck_mass_in_electron_masses": {"300 K": [0.75, 0.78, 1.2, 2.2], "600 K": [1.5, 1.5, 1.6, 2.2], "900 K": [1.9, 1.9, 2.0, 2.2]}, "highest_power_factor_over_relaxation_time_1e10_W_per_m_K2_s": {"300 K": 13, "600 K": 30, "900 K": 39}, "doping_at_that_power_factor_per_cm3": {"300 K": 5e+20, "600 K": 6e+20, "900 K": 1e+21}, "seebeck_coefficient_at_that_power_factor_microvolt_per_K": {"300 K": -97, "600 K": -143, "900 K": -156}, "with_a_coefficient_of_at_least_100_microvolt_per_K": {"highest_power_factor_over_relaxation_time_1e10_W_per_m_K2_s": {"300 K": 13}, "doping_at_that_power_factor_per_cm3": {"300 K": 4e+20}, "seebeck_coefficient_at_that_power_factor_microvolt_per_K": {"300 K": -100}}, "gap_of_these_bands_eV": 0.26}, "structure": {"cell": {"a": 6.246, "b": 6.291, "c": 8.769}, "sites": [["Ag", "4e", 0, 0.25, 0.6283], ["Pd", "4a", 0, 0, 0], ["Rh", "4c", 0.25, 0.25, 0.25], ["O", "8h", 0, 0.0427, 0.2299], ["O", "8i", 0.2096, 0.25, 0.0187]], "relaxed_in": "r²SCAN", "starting_structure": "a calculated one from the Alexandria database"}, "ground_state": {"method": "r²SCAN", "program": "dft", "energy_above_hull_meV_per_atom": 43, "magnetic_order": "none"}, "notes_on_the_results": {"notes": ["The undoped crystal's own electrons and holes change the coefficient by 10 μV/K or more up to 10¹⁸ per cm³ at 300 K, up to 10¹⁹ at 600 K and up to 10²⁰ at 900 K, and the second set's often at heavier doping and lower temperature too. Those values hang on the gap, and on giving electrons and holes the same relaxation time. r²SCAN usually makes a gap too narrow. HSE06 gives these bands a gap of 1.21 eV.", "The bands have a gap of 0.26 eV, against a gap of 0.27 eV without spin–orbit coupling.", "Within 0.3 eV of their bottom, the conduction bands have minima at the zone-boundary point k = (0, 0, 1) (one valley) and at a point near k = (0.44, 0.38, 0.01) (4 valleys, 0.13 eV higher). Here k is in the reciprocal axes of the conventional cell. Valleys with a barrier of under 15 meV between them count as one.", "The highest power factor is sought among the dopings of 10¹⁷ to 10²¹ per cm³ that give the coefficient the carriers' own sign, and leave the Fermi level within 0.5 eV of the gap. At 300 K its coefficient is under 100 μV/K in size, so the carriers' own conduction of heat would leave a poor thermoelectric."]}, "run_times": {"this_property": ["r²SCAN+SOC single point with band energies, 3 runs (14 atoms, 5×5×5 k-mesh): from 17 s (bands at 31 k-points) to 36 s (bands at 122 k-points) on 16 vCPUs (Intel Xeon), summing to 79 s.", "BoltzTraP2, band interpolation and Boltzmann transport (14 atoms, 13 bands, 163 irreducible k-points): 7 s on 4 vCPUs (AMD EPYC).", "BoltzTraP2, band interpolation and search for valleys (14 atoms, 13 bands, 163 irreducible k-points): 3 s on 4 vCPUs (AMD EPYC).", "Together these used 22 vCPU-minutes."]}}